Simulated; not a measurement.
{"formula": "SrPd4Sn2", "space_group": "I4/mcm", "property": "Mössbauer parameters", "of": {"nucleus": "119Sn"}, "method": {"name": "r²SCAN", "program": "dft", "known_error": "In our tests its isomer shifts missed 27 measured ones by 0.12 mm/s on average, and its splittings were typically a quarter off, and too large for tin(II)."}, "notes": ["The parameters are for atoms at rest. Velocities are for the γ ray of 23.87 keV. The splitting has the sign of eQVzz, for the excited level's tabulated quadrupole moment Q of −132 mb (Stone, IAEA, INDC(NDS)-0833, 2021).", "The isomer shift is against CaSnO₃ or SnO₂, from the density at the nucleus by a straight line that is fitted to the measured shifts of 27 sites. How well it ranks similar crystals hasn't been tested.", "Spin–orbit coupling is left out, which can move the gradients at and beside Sn. In our tests it moved some heavy elements' by next to nothing, and Bi's in Bi₂Se₃ by over half.", "Where the asymmetry is near 1, the signs and Vzz's axis say little."], "structure": {"cell": {"a": 8.169, "c": 8.482}, "sites": [["Sr", "4a", 0, 0, 0.25], ["Pd", "16l", 0.146, 0.646, 0.163], ["Sn", "8h", 0.3485, 0.8485, 0]], "relaxed_in": "r²SCAN", "starting_structure": "a calculated one, made by putting other elements into a structure from the Materials Project or the Crystallography Open Database and relaxing it with the learned potential PET-OMat"}, "values": {"sites": {"Sn": {"isomer_shift_mm_per_s": 1.63, "quadrupole_splitting_mm_per_s": -0.8, "Vzz_1e21_V_per_m2": 8.66, "asymmetry": 0.88, "Vzz_axis": "at right angles to c"}}}, "ground_state": {"method": "r²SCAN", "program": "dft", "energy_above_hull_meV_per_atom": 0, "magnetic_order": "none"}, "notes_on_the_results": {"notes": ["By Löwdin's projections, Sn's valence shell holds 1.35 s and 2.74 p electrons, of which the p orbital along the axis of Vzz holds 0.88 electrons, and the two across it 0.93 each on average. These counts move charge from anions to cations, so they compare only between sites with like neighbours, and to about 0.03 electron. In our tests an imbalance of under 0.2 electron followed the gradient poorly. In a few test crystals an s electron was worth about +3.6 mm/s of shift, and a p electron −0.4."]}, "run_times": {"this_property": ["r²SCAN single point with electric field gradients (14 atoms, 9×9×9 k-mesh): 13 s on 16 vCPUs (AMD EPYC).", "r²SCAN single point with electric field gradients (14 atoms, 7×7×7 k-mesh): 18 s on 4 vCPUs (AMD EPYC).", "r²SCAN single point (14 atoms, 7×7×7 k-mesh): 33 s on 4 vCPUs (AMD EPYC).", "Together these used 6.9 vCPU-minutes."]}}